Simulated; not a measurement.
{"formula": "CuI", "space_group": "F-43m", "property": "the band gap as a Kohn–Sham gap plus an explicit derivative discontinuity", "method": {"name": "the GLLB-SC potential, starting from the crystal as relaxed in r²SCAN+rVV10", "program": "GPAW 26.7.0", "run_in": "GLLB-SC", "in_general": "Kuisma and colleagues' potential (2010) models exact exchange, and jumps when an electron is added. It runs self-consistently on the ground state's structure, in any antiferromagnetic order, without spin–orbit coupling. Against measured gaps (Tran and Blaha's list, 2017), at measured cells, ours err by 0.35 eV without bias for 29 common s–p semiconductors. They average 0.8 eV too high for 19 wide-gap insulators, and 0.9 too low for four copper(I) compounds. GPAW gives the levels and the discontinuity, and our own scripts find the band edges. Any check in JDFTx uses pseudopotentials from an atomic solver of our own, since it can't read GPAW's files."}, "values": {"band_gap_in_GLLB-SC_in_eV": 2.68, "excess_of_the_least_direct_gap_over_the_band_gap_in_GLLB-SC_in_eV": 0}, "structure": {"cell": {"a": 5.981}, "sites": [["Cu", "4a", 0, 0, 0], ["I", "4c", 0.25, 0.25, 0.25]], "relaxed_in": "r²SCAN+rVV10", "starting_structure": "a measured one from the Crystallography Open Database"}, "notes_on_the_results": {"notes": ["Band gap in GLLB-SC, by GPAW, on the structure that r²SCAN+rVV10 gave: 2.68 eV, direct, at Γ.", "The Kohn–Sham levels lie 1.88 eV apart, and the derivative discontinuity raises the empty ones by 0.80 eV.", "Band gap in r²SCAN+rVV10 itself, by our DFT code in the ground state: 1.67 eV, direct, at Γ."]}, "run_times": {"this_calculation": ["GPAW, GLLB-SC ground state and band-edge search (2 atoms, 6×6×6 k-mesh): 14 s on 16 vCPUs (AMD EPYC)."]}}